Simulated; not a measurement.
{"formula": "Rh2AuBi2", "space_group": "P4/mbm", "property": "Mössbauer parameters", "of": {"nucleus": "197Au"}, "method": {"name": "r²SCAN", "program": "dft", "known_error": "Those of linear gold(I) were 11 to 38% too small, and those of square-planar gold(III) up to 1.9 mm/s off, most of all where the measured one is near zero."}, "notes": ["Spin–orbit coupling is left out, which can move the gradients at and beside Au and Bi. In our tests it moved some heavy elements' by next to nothing, and Bi's in Bi₂Se₃ by over half."], "structure": {"cell": {"a": 7.391, "c": 3.627}, "sites": [["Rh", "4g", 0.1401, 0.6401, 0], ["Au", "2a", 0, 0, 0], ["Bi", "4h", 0.3403, 0.8403, 0.5]], "relaxed_in": "r²SCAN", "starting_structure": "a calculated one from the Alexandria database"}, "values": {"sites": {"Au": {"isomer_shift_mm_per_s": null, "quadrupole_splitting_mm_per_s": 2.08, "Vzz_1e21_V_per_m2": 19.6, "asymmetry": 0, "Vzz_axis": "along c"}}}, "ground_state": {"method": "r²SCAN", "program": "dft", "energy_above_hull_meV_per_atom": 157, "magnetic_order": "none"}, "notes_on_the_results": {"notes": ["The parameters are for atoms at rest. Velocities are for the γ ray of 77.3 keV. The splitting has the sign of eQVzz, for the ground level's tabulated quadrupole moment Q of +547 mb (Stone, IAEA, INDC(NDS)-0833, 2021).", "At Au the isomer shift comes out as +1.54 mm/s.", "By Löwdin's projections in the DFT code, Au's d orbitals hold 9.74 electrons, and dxy + dx²−y² − (dxz + dyz)/2 − dz² is −0.08, with z along the axis of Vzz. These counts move charge from anions to cations, so they compare only between sites with like neighbours, and to about 0.03 electron. A positive imbalance makes Vzz more positive, but uneven p orbitals, which aren't counted, often outweigh it.", "The isomer shift is against a source in Pt, from the density at the nucleus by a straight line that is fitted to the measured shifts of 12 sites. It misses those by nearly a fifth of their range, so the shift isn't given as a value."]}, "run_times": {"this_property": ["r²SCAN single point with electric field gradients (10 atoms, 1,920 k-points): 56 s on 4 vCPUs (Intel Xeon).", "r²SCAN single point with electric field gradients on a coarser k-mesh as a check (10 atoms, 864 k-points): 62 s on 4 vCPUs (Intel Xeon).", "r²SCAN single point (10 atoms, 448 k-points): 37 s on 4 vCPUs (Intel Xeon).", "Together these used 10 vCPU-minutes."]}}